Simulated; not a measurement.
{"formula": "Y2Cu5Ga5", "space_group": "Pmmm", "property": "orbital make-up of the electronic states", "method": {"name": "r²SCAN, with Löwdin's projections of the states", "program": "our DFT code", "known_error": "In our tests on 61 crystals, our DFT code and VASP agreed within 0.05 eV on a centre and 1 point on a share nine times in ten, but another choice of orbitals often changes a share by 10 to 60% of itself, and typically moves a centre by 0.1 eV, or by 0.3 for an early metal's d and 0.7 for a metal's p."}, "notes": ["Our DFT code projects the states on free atoms' orbitals, made orthogonal by Löwdin's method, and our own script averages over energy, so counts and shares are approximate.", "A shell's centre is the mean energy of the middle 80% of its filled states, over all its element's atoms, and its marks are the means around their 10% and 90% points. Its count includes its share of the bonds, so a formally empty shell has one too.", "Energies are from the Fermi level, and states are counted down to −12 eV, or −17 for Y 4d, Ga 4s and Ga 4p. A shell may have gaps between its marks, so its centre is a mean and needn't be a level. Weight in a distant band can pull a mark far out, and the centre too.", "Densities of states are of both spins, and are converged to about 5%, except beside narrow peaks and in dips. Those at the Fermi level are averaged over about 0.1 eV, so beside a steep edge they take in its tail.", "The rest of the states lies in shells that aren't named, such as most elements' outer s, or in no orbital, as between the atoms. Most metals' empty p shells aren't projected on, so their neighbours' counts and shares take in part of that weight.", "The d shell of Y is wide enough to take in part of the neighbours' states, so its weight in the filled states and at the Fermi level can be too high."], "values": {"filled_shells": {"Y 4d": {"electrons_per_atom": 2.2, "centre_eV": -2.35, "lower_mark_eV": -7.2, "upper_mark_eV": -0.3}, "Cu 3d": {"electrons_per_atom": 9.7, "centre_eV": -3.52, "lower_mark_eV": -4.5, "upper_mark_eV": -2.5}, "Ga 4s": {"electrons_per_atom": 1.1, "centre_eV": -7.2, "lower_mark_eV": -10.1, "upper_mark_eV": -2.1}, "Ga 4p": {"electrons_per_atom": 2.5, "centre_eV": -3.7, "lower_mark_eV": -8.0, "upper_mark_eV": -0.8}}, "states_at_the_fermi_level_per_eV_per_atom": 0.39, "mean_states_per_eV_per_atom_in_ranges_from_the_fermi_level": {"−1.5 to 0 eV": 0.42, "−0.3 to 0 eV": 0.39, "0 to 0.3 eV": 0.35, "0 to 1.5 eV": 0.35}, "shares_at_the_fermi_level_percent": {"Y 4d": 40, "Ga 4p": 31, "Cu 3d": 11, "Ga 4s": 5, "the rest": 12}, "states_at_the_fermi_level_per_eV_per_atom_of_its_element": {"Y 4d": 0.94, "Cu 3d": 0.11, "Ga 4s": 0.051, "Ga 4p": 0.29}}, "structure": {"cell": {"a": 3.958, "b": 5.221, "c": 9.294}, "sites": [["Y", "1a", 0, 0, 0], ["Y", "1g", 0, 0.5, 0.5], ["Cu", "1d", 0.5, 0, 0.5], ["Cu", "4v", 0.5, 0.2463, 0.2515], ["Ga", "1f", 0.5, 0.5, 0], ["Ga", "2q", 0, 0, 0.3335], ["Ga", "2r", 0, 0.5, 0.1855]], "relaxed_in": "r²SCAN", "starting_structure": "a calculated one from the Alexandria database"}, "ground_state": {"method": "r²SCAN", "program": "our DFT code", "energy_above_hull_meV_per_atom": 83, "magnetic_order": "none"}, "notes_on_the_results": {"notes": ["Within 1.5 eV of the Fermi level the density of states, per eV and atom and averaged over about 0.1 eV, is highest (0.57) at −0.85 eV. Within 1.5 eV of the Fermi level it is lowest (0.29) at +1.30 eV."]}, "run_times": {"this_property": ["Our DFT code, r²SCAN single point with density of states (12 atoms, 252 k-points, 1,547-point k-mesh for the density of states): 21 s on 16 vCPUs (AMD EPYC)."]}}